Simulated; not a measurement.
{"formula": "Co3As", "space_group": "Cmcm", "property": "magnetocrystalline anisotropy and orbital moments", "method": {"name": "r²SCAN with spin–orbit coupling, in the projected form, by second variation, summed by tetrahedra", "program": "dft", "known_error": "On 20 ferromagnetic metals in our tests, given their measured structures and orders, it had the measured easy direction for 16 and the anisotropy constant within a factor of two for 10, but another order can reverse its sign. r²SCAN has no unique form for spins that can tilt. On 60 random magnets with small cells, in the DFT code but with smearing, older PAW data and coarser k-meshes, the spin–orbit part in its multicollinear form, which we trust less, differed from the projected form's by a median of 21%, and had the other sign for 6. In the projected form, second variation came within 10% of self-consistent runs for 56 of the 58 of those that had both."}, "notes": ["The anisotropy field is 2K/M, the magnetic hardness is √(K/μ₀M²), and the bound on the energy product is for a coercivity as large as that field.", "The anisotropy is for 0 K, and includes the dipolar energy. We haven't tested the orbital moments against measurements.", "An element's sites are numbered as they come in the structure.", "The remaining notes are on the crystal's structure and ground state.", "r²SCAN puts the magnetic metals Cr, Fe and Co too low in energy beside many of their compounds, so one that has been made can seem unstable, most of all where that element is among its competing phases.", "r²SCAN can give a metal moments that are too large, or that the real one lacks, and can choose the wrong order."], "structure": {"cell": {"a": 3.562, "b": 15.237, "c": 3.547}, "sites": [["Co", "4c", 0, 0.0544, 0.25], ["Co", "4c", 0, 0.4467, 0.25], ["Co", "4c", 0, 0.6852, 0.25], ["As", "4c", 0, 0.8378, 0.25]], "relaxed_in": "r²SCAN", "starting_structure": "a guess, made by putting other elements into another crystal's structure, and relaxing or resizing it with learned potentials"}, "values": {"anisotropy_constant_MJ_per_m3": 2.21, "anisotropy_energy_meV_per_magnetic_atom": 0.22, "easy_axis": "b", "direction_is_clear_of_the_k_point_error": true, "anisotropy_field_T": 4.9, "magnetic_hardness_parameter": 1.47, "bound_on_the_energy_product_kJ_per_m3": 255, "spin_magnetisation_T": 1.13, "orbital_moments_μB": {"spins along b": {"Co1": 0.062, "Co2": 0.071, "Co3": 0.082}, "spins along a": {"Co1": 0.054, "Co2": 0.073, "Co3": 0.054}}}, "ground_state": {"method": "r²SCAN", "program": "dft", "energy_above_hull_meV_per_atom": 137, "magnetic_order": "ferromagnetic"}, "notes_on_the_results": {"notes": ["Spin–orbit coupling is added to the collinear state by second variation. In r²SCAN the spin moments within atomic spheres are Co1 1.63, Co2 1.76, Co3 1.58 μB.", "The easiest direction is b. Spins along a cost 0.221 meV per magnetic atom more, and along c, the hardest, 0.222. The barrier between the first two is K = 2.21 MJ/m³, to within about 0.03 from the k-points and how they are summed.", "In meV per magnetic atom, the energy along a less that along b is made of +0.230 from spin–orbit coupling in second variation with smearing, −0.003 from removing the smearing and −0.006 from the dipolar fields between the atoms (without a sample's shape). Half the change in each element's spin–orbit energy is Co +0.205, As +0.021. That splits what two elements cause together equally between them, and would add up to the first part if second order were exact.", "Orbital moments are means over a site's atoms, projected on orthogonalised (Löwdin) atomic orbitals, in second variation, and positive where parallel to the atom's spin.", "The dipolar part is summed over the spin density of the run without spin–orbit coupling. It leaves out each atom's field on itself, taking an atom to be all the points that lie nearest to it. With touching spheres as the atoms, it would be −0.007 meV per magnetic atom, in place of −0.006.", "In its projected form, r²SCAN sees the spin density only along the direction that is being tested, so a tilt of the spins away from that direction has no exchange field.", "The finest k-mesh has 4,224 points. The directions' energies are summed on it by tetrahedra, which have no smearing but converge more slowly with the k-mesh. The density, the spin and orbital moments and the elements' shares have a Gaussian smearing of 0.1 eV. The PAW data and the cutoff, of 561 eV, are the defaults of the DFT code."]}, "run_times": {"this_property": ["r²SCAN single point (8 atoms, 528 k-points, spin-polarised): 41 s on 4 vCPUs (Intel Xeon).", "NumPy and SciPy, dipolar sum over the spin density: 4 s on 4 vCPUs (Intel Xeon).", "r²SCAN single point with force-theorem magnetic anisotropy, continued from the converged state (8 atoms, 528 k-points, 4,224-point k-mesh for the non-self-consistent bands, spin-polarised): 5.1 min on 4 vCPUs (Intel Xeon).", "Together these used 24 vCPU-minutes."]}}